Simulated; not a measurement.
{"series": "Ions by the loss of NO from WCp(CO)ₙ(NO), in the gas", "what_changes": "the number of CO ligands, n", "about": "These values are gathered from the members' own records, and the series may have further members that aren't given here. A pair of members is compared in the methods that have both. The methods disagree on it if two put it in opposite orders, each by more than any stated margin, and it's otherwise too close to tell if one is within that margin. Signs are counted likewise. A percentage is null where the mean size is within the margin. Agreement between methods doesn't show that they're right.", "quantities": [{"quantity": "the threshold at 0 K of dissociative attachment, with the electron on what is lost, in eV", "methods_and_checks": ["A threshold is the least energy that an electron has to bring for the parts at rest, with no barrier or resonance calculated, and a negative one means that the step gives out energy. Single points in PySCF, in a triple-zeta basis with diffuse functions (quadruple zeta for CCSD(T)), on ωB97X-D3(BJ) structures, with a shared spin–orbit shift and, unless the value is vertical, zero-point energy. A member may never have been made. Each ion has the lowest form that any start reached. Other isomers weren't searched for, and may lie lower. Thresholds of attachment aren't checked against measurements."], "members": [{"member": "e⁻ + WCp(NO) → WCp + NO⁻", "note": "The methods disagree on the spin of WCp(NO): the singlet is lower in B2GP-PLYP-D3(BJ), by up to 0.64 eV. The relaxed WCp(NO) is taken as the triplet in every method. The quintet of WCp(NO) lies too close to its triplet to be sure of its spin. Its own record has more doubts.", "ωB97M-V": 3.54, "PBE0-D3(BJ)": 3.73, "r²SCAN-D4": 3.99, "B2GP-PLYP-D3(BJ)": 3.62, "CCSD(T)": 3.8}, {"member": "e⁻ + WCp(CO)(NO) → WCp(CO) + NO⁻", "note": "The methods disagree on the spin of WCp(CO): the doublet is lower in B2GP-PLYP-D3(BJ), by up to 0.29 eV. The relaxed WCp(CO) is taken as the sextet in every method. The double hybrid lies 0.66 eV outside the other functionals' range for this value. Either side may be wrong, as where one determinant describes a species badly. Its own record has more doubts.", "ωB97M-V": 3.48, "PBE0-D3(BJ)": 3.74, "r²SCAN-D4": 3.98, "B2GP-PLYP-D3(BJ)": 4.64}, {"member": "e⁻ + WCp(CO)2(NO) → WCp(CO)2 + NO⁻", "note": "The methods disagree on the spin of WCp(CO)2: the doublet is lower in r²SCAN-D4 and B2GP-PLYP-D3(BJ), by up to 0.10 eV. The relaxed WCp(CO)2 is taken as the quartet in every method. ωB97M-V lies 0.30 eV outside the other functionals' range for this value, so the main value is unsure. In smaller compounds of transition metals where it did so, CCSD(T) usually lay towards the others. Its own record has more doubts.", "ωB97M-V": 3.64, "PBE0-D3(BJ)": 3.94, "r²SCAN-D4": 4.21, "B2GP-PLYP-D3(BJ)": 4.68}], "agreement": {"margin": 0.05, "all methods": {"on_each_member's_sign": {"agree": 3, "disagree": 0}, "on_each_pair's_order": {"agree": 1, "disagree": 1, "too_close_to_tell": 1}}, "PBE0-D3(BJ) against ωB97M-V": {"on_each_member's_sign": {"agree": 3, "disagree": 0}, "on_each_pair's_order": {"agree": 2, "disagree": 0, "too_close_to_tell": 1}, "mean_difference": 0.25, "mean_absolute_difference_as_percent_of_the_mean_size": 7.0, "mean_absolute_difference_in_changes_between_members_as_percent_of_their_mean_size": 68.7}, "r²SCAN-D4 against ωB97M-V": {"on_each_member's_sign": {"agree": 3, "disagree": 0}, "on_each_pair's_order": {"agree": 2, "disagree": 0, "too_close_to_tell": 1}, "mean_difference": 0.507, "mean_absolute_difference_as_percent_of_the_mean_size": 14.3, "mean_absolute_difference_in_changes_between_members_as_percent_of_their_mean_size": 75.0}, "B2GP-PLYP-D3(BJ) against ωB97M-V": {"on_each_member's_sign": {"agree": 3, "disagree": 0}, "on_each_pair's_order": {"agree": 1, "disagree": 1, "too_close_to_tell": 1}, "mean_difference": 0.76, "mean_absolute_difference_as_percent_of_the_mean_size": 21.4, "mean_absolute_difference_in_changes_between_members_as_percent_of_their_mean_size": 675.0}}}, {"quantity": "the threshold at 0 K of dissociative ionisation, in eV", "methods_and_checks": ["A threshold is the least energy that an electron has to bring for the parts at rest, with no barrier or resonance calculated, and a negative one means that the step gives out energy. Single points in PySCF, in a triple-zeta basis with diffuse functions (quadruple zeta for CCSD(T)), on ωB97X-D3(BJ) structures, with a shared spin–orbit shift and, unless the value is vertical, zero-point energy. A member may never have been made. Each ion has the lowest form that any start reached. Other isomers weren't searched for, and may lie lower. The check that follows covers only the members that are marked as within it. On 16 measured thresholds of dissociative ionisation (of halomethanes, three hydrides and three carbonyls), ωB97M-V is off by a mean of 0.25 eV (2.1%), which passes the limit of 3% that was set beforehand, as do its trends."], "members": [{"member": "e⁻ + WCp(NO) → WCp⁺ + NO + 2 e⁻", "note": "The methods disagree on the spin of WCp(NO): the singlet is lower in B2GP-PLYP-D3(BJ), by up to 0.64 eV. The relaxed WCp(NO) is taken as the triplet in every method. The methods disagree on the spin of WCp⁺: the triplet is lower in B2GP-PLYP-D3(BJ), by up to 0.04 eV. The relaxed WCp⁺ is taken as the quintet in every method. Its own record has more doubts.", "ωB97M-V": 9.84, "PBE0-D3(BJ)": 10.15, "r²SCAN-D4": 10.5, "B2GP-PLYP-D3(BJ)": 9.98, "CCSD(T)": 10.13}, {"member": "e⁻ + WCp(CO)(NO) → WCp(CO)⁺ + NO + 2 e⁻", "note": "ωB97M-V lies 0.39 eV outside the other functionals' range for this value, so the main value is unsure. In smaller compounds of transition metals where it did so, CCSD(T) usually lay towards the others. The triplet of WCp(CO)(NO) lies too close to its singlet to be sure of its spin.", "ωB97M-V": 10.07, "PBE0-D3(BJ)": 10.47, "r²SCAN-D4": 10.87, "B2GP-PLYP-D3(BJ)": 10.96}, {"member": "e⁻ + WCp(CO)2(NO) → WCp(CO)2⁺ + NO + 2 e⁻", "note": "ωB97M-V lies 0.50 eV outside the other functionals' range for this value, so the main value is unsure. In smaller compounds of transition metals where it did so, CCSD(T) usually lay towards the others. The triplet of WCp(CO)2⁺ lies too close to its singlet to be sure of its spin. Its own record has more doubts.", "ωB97M-V": 10.55, "PBE0-D3(BJ)": 11.06, "r²SCAN-D4": 11.47, "B2GP-PLYP-D3(BJ)": 11.51}], "agreement": {"margin": 0.05, "all methods": {"on_each_member's_sign": {"agree": 3, "disagree": 0}, "on_each_pair's_order": {"agree": 3, "disagree": 0}}, "PBE0-D3(BJ) against ωB97M-V": {"on_each_member's_sign": {"agree": 3, "disagree": 0}, "on_each_pair's_order": {"agree": 3, "disagree": 0}, "mean_difference": 0.407, "mean_absolute_difference_as_percent_of_the_mean_size": 4.0, "mean_absolute_difference_in_changes_between_members_as_percent_of_their_mean_size": 28.2}, "r²SCAN-D4 against ωB97M-V": {"on_each_member's_sign": {"agree": 3, "disagree": 0}, "on_each_pair's_order": {"agree": 3, "disagree": 0}, "mean_difference": 0.793, "mean_absolute_difference_as_percent_of_the_mean_size": 7.8, "mean_absolute_difference_in_changes_between_members_as_percent_of_their_mean_size": 36.6}, "B2GP-PLYP-D3(BJ) against ωB97M-V": {"on_each_member's_sign": {"agree": 3, "disagree": 0}, "on_each_pair's_order": {"agree": 3, "disagree": 0}, "mean_difference": 0.663, "mean_absolute_difference_as_percent_of_the_mean_size": 6.5, "mean_absolute_difference_in_changes_between_members_as_percent_of_their_mean_size": 115.5}}}, {"quantity": "the threshold at 0 K of dissociative attachment, with the electron on what remains, in eV", "methods_and_checks": ["A threshold is the least energy that an electron has to bring for the parts at rest, with no barrier or resonance calculated, and a negative one means that the step gives out energy. Single points in PySCF, in a triple-zeta basis with diffuse functions (quadruple zeta for CCSD(T)), on ωB97X-D3(BJ) structures, with a shared spin–orbit shift and, unless the value is vertical, zero-point energy. A member may never have been made. Each ion has the lowest form that any start reached. Other isomers weren't searched for, and may lie lower. Thresholds of attachment aren't checked against measurements."], "members": [{"member": "e⁻ + WCp(NO) → WCp⁻ + NO", "note": "The methods disagree on the spin of WCp(NO): the singlet is lower in B2GP-PLYP-D3(BJ), by up to 0.64 eV. The relaxed WCp(NO) is taken as the triplet in every method. The methods disagree on the spin of WCp⁻: the singlet is lower in B2GP-PLYP-D3(BJ), by up to 0.04 eV. The relaxed WCp⁻ is taken as the triplet in every method. Its own record has more doubts.", "ωB97M-V": 2.85, "PBE0-D3(BJ)": 3.25, "r²SCAN-D4": 3.49, "B2GP-PLYP-D3(BJ)": 2.97, "CCSD(T)": 2.79}, {"member": "e⁻ + WCp(CO)(NO) → WCp(CO)⁻ + NO", "note": "The methods disagree on the spin of WCp(CO)⁻: the triplet is lower in r²SCAN-D4, by up to 0.02 eV. The relaxed WCp(CO)⁻ is taken as the singlet in every method. The methods disagree on the spin of WCp(CO)⁻: the quintet is lower in ωB97M-V, by up to 0.07 eV. The relaxed WCp(CO)⁻ is taken as the singlet in every method. Its own record has more doubts.", "ωB97M-V": 2.6, "PBE0-D3(BJ)": 2.9, "r²SCAN-D4": 3.15, "B2GP-PLYP-D3(BJ)": 3.26}, {"member": "e⁻ + WCp(CO)2(NO) → WCp(CO)2⁻ + NO", "note": "The methods disagree on the spin of WCp(CO)2⁻: the singlet is lower in B2GP-PLYP-D3(BJ), by up to 0.20 eV. The relaxed WCp(CO)2⁻ is taken as the triplet in every method. ", "ωB97M-V": 2.28, "PBE0-D3(BJ)": 2.49, "r²SCAN-D4": 2.69, "B2GP-PLYP-D3(BJ)": 2.91}], "agreement": {"margin": 0.05, "all methods": {"on_each_member's_sign": {"agree": 3, "disagree": 0}, "on_each_pair's_order": {"agree": 2, "disagree": 1}}, "PBE0-D3(BJ) against ωB97M-V": {"on_each_member's_sign": {"agree": 3, "disagree": 0}, "on_each_pair's_order": {"agree": 3, "disagree": 0}, "mean_difference": 0.303, "mean_absolute_difference_as_percent_of_the_mean_size": 11.8, "mean_absolute_difference_in_changes_between_members_as_percent_of_their_mean_size": 33.3}, "r²SCAN-D4 against ωB97M-V": {"on_each_member's_sign": {"agree": 3, "disagree": 0}, "on_each_pair's_order": {"agree": 3, "disagree": 0}, "mean_difference": 0.533, "mean_absolute_difference_as_percent_of_the_mean_size": 20.7, "mean_absolute_difference_in_changes_between_members_as_percent_of_their_mean_size": 40.4}, "B2GP-PLYP-D3(BJ) against ωB97M-V": {"on_each_member's_sign": {"agree": 3, "disagree": 0}, "on_each_pair's_order": {"agree": 2, "disagree": 1}, "mean_difference": 0.47, "mean_absolute_difference_as_percent_of_the_mean_size": 18.2, "mean_absolute_difference_in_changes_between_members_as_percent_of_their_mean_size": 94.7}}}]}